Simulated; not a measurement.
{"formula": "SnO(SeO3)", "space_group": "Ima2", "property": "band gap", "method": {"name": "HSE06, without phonons or spin–orbit coupling, but for the values that name the coupling", "program": "dft", "known_error": "In our tests on 31 oxides and halides of Zn, Cd, Ga, In, Ge, Sn or Sb, HSE06's gap was nearly always narrower than the measured one, by 0.55 eV on average."}, "notes": ["HSE06's band edges were sought on its k-mesh, at points where the ground state's bands lie at or near their edges, and where its own levels pointed to a narrower gap. So a place that symmetry doesn't fix is usually taken from those bands, and is only rough.", "The change that spin–orbit coupling makes to the gap is from HSE06 made self-consistent with it.", "Coordinates of k are in the reciprocal axes of the conventional cell."], "structure": {"cell": {"a": 6.572, "b": 13.379, "c": 3.964}, "sites": [["Sn", "4b", 0.25, 0.1523, 0], ["Se", "4b", 0.25, 0.6145, 0.3028], ["O", "4b", 0.25, 0.0117, 0.7838], ["O", "4b", 0.25, 0.1911, 0.5015], ["O", "8c", 0.0583, 0.6394, 0.5833]], "relaxed_in": "r²SCAN", "starting_structure": "a calculated one from the Open Quantum Materials Database"}, "values": {"band_gap_eV": 3.74, "gap_type": "indirect", "valence_top_at": "near k = (0.44, 0.5, 0.5)", "conduction_bottom_at": "zone-boundary point k = (0, 1, 0)", "least_direct_gap_eV": 4.71, "least_direct_gap_at": "zone-boundary point k = (0, 1, 0)", "band_gap_with_spin_orbit_eV": 3.74, "least_direct_gap_with_spin_orbit_eV": 4.72}, "ground_state": {"method": "r²SCAN", "program": "dft", "energy_above_hull_meV_per_atom": 72, "band_gap_eV": 2.83, "band_gap_with_spin_orbit_eV": 2.84, "magnetic_order": "none"}, "run_times": {"this_property": ["HSE06 single point with band energies, 2 runs (12 atoms): 16 s (36 k-points, bands at 1 k-point) and 18 s (48 k-points, bands at 2 k-points) on 16 vCPUs (AMD EPYC).", "HSE06+SOC single point with band energies (12 atoms, 36 k-points, bands at 1 k-point): 87 s on 16 vCPUs (AMD EPYC).", "Together these used 32 vCPU-minutes."]}}